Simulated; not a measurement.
{"formula": "Mn2P2O7", "space_group": "C2/m", "property": "cell", "units": {"volume": "Å³ per atom", "a": "Å", "b": "Å", "c": "Å", "β": "degrees"}, "notes": ["A calculated cell leaves out zero-point and thermal expansion, unless its method names them.", "The starting structure is a calculated one from the Materials Project, with 11 atoms in the primitive cell.", "The ground states with a U are in r²SCAN+U (U = 1.7 eV on Mn) and PBE+U (U = 3.9 eV on Mn).", "Each ground state has the lowest of a few collinear magnetic orders, which needn't be the real crystal's.", "A method without structure_from relaxed the crystal itself. Its time sums all of its runs on this crystal, with any search of magnetic orders. A method with structure_from starts from that ground state, whose runs its time leaves out, and so does one with relaxed_again_from, which then relaxes the crystal by its own method. Runs on elements and free atoms, which many crystals share, are mostly left out too. Machines differ, so like runs' times can differ severalfold. K-points are counted before symmetry."], "caution": "Some of these results are doubtful; see the notes after them.", "calculated": {"the local density approximation": [{"method": "LDA", "program": "dft", "values": {"volume": 10.92, "a": 6.525, "b": 8.382, "c": 4.503, "β": 102.66}, "magnetic_order": "antiferromagnetic", "vCPU_hours": 0.37, "longest_run": "LDA single point with band energies (22 atoms, 180 k-points, bands at 89 k-points, spin-polarised): 24 s on 16 vCPUs (Intel Xeon)"}], "GGAs": [{"method": "BLYP", "program": "dft", "values": {"volume": 12.13, "a": 6.793, "b": 8.698, "c": 4.648, "β": 103.73}, "magnetic_order": "antiferromagnetic", "vCPU_hours": 0.47, "longest_run": "BLYP single point with band energies (22 atoms, 144 k-points, bands at 5 k-points, spin-polarised): 24 s on 16 vCPUs (Intel Xeon)"}, {"method": "PBE", "program": "dft", "values": {"volume": 11.81, "a": 6.721, "b": 8.633, "c": 4.603, "β": 103.28}, "magnetic_order": "antiferromagnetic", "vCPU_hours": 0.56, "longest_run": "PBE single point with band energies (22 atoms, 144 k-points, bands at 75 k-points, spin-polarised): 49 s on 16 vCPUs (Intel Xeon)"}, {"method": "PBEsol", "program": "dft", "values": {"volume": 11.36, "a": 6.617, "b": 8.514, "c": 4.549, "β": 102.87}, "magnetic_order": "antiferromagnetic", "vCPU_hours": 0.54, "longest_run": "PBEsol relaxation (22 atoms, 180 k-points, spin-polarised, 5 steps): 30 s on 16 vCPUs (Intel Xeon)"}, {"method": "revPBE", "program": "dft", "values": {"volume": 12.16, "a": 6.798, "b": 8.718, "c": 4.645, "β": 103.66}, "magnetic_order": "antiferromagnetic", "vCPU_hours": 0.37, "longest_run": "revPBE single point (11 atoms, 288 k-points, spin-polarised): 19 s on 4 vCPUs (Intel Xeon)"}, {"method": "RPBE", "program": "dft", "values": {"volume": 12.28, "a": 6.828, "b": 8.757, "c": 4.655, "β": 103.85}, "magnetic_order": "antiferromagnetic", "vCPU_hours": 0.37, "longest_run": "RPBE single point with band energies (22 atoms, 144 k-points, bands at 74 k-points, spin-polarised): 22 s on 16 vCPUs (Intel Xeon)"}], "GGAs with dispersion forces": [{"method": "PBE+D3", "program": "dft", "caution": "Some of these results are doubtful; see the notes after them.", "values": {"volume": 11.52, "a": 6.667, "b": 8.559, "c": 4.558, "β": 102.91}, "magnetic_order": "antiferromagnetic", "vCPU_hours": 0.47, "longest_run": "PBE+D3 single point with band energies (22 atoms, 180 k-points, bands at 75 k-points, spin-polarised): 27 s on 16 vCPUs (Intel Xeon)"}, {"method": "revPBE+D3", "program": "dft", "caution": "Some of these results are doubtful; see the notes after them.", "values": {"volume": 11.54, "a": 6.682, "b": 8.571, "c": 4.545, "β": 102.81}, "magnetic_order": "antiferromagnetic", "vCPU_hours": 0.43, "longest_run": "revPBE+D3 relaxation (22 atoms, 180 k-points, spin-polarised, 5 steps): 21 s on 16 vCPUs (Intel Xeon)"}], "meta-GGAs": [{"method": "r²SCAN", "program": "dft", "values": {"volume": 11.46, "a": 6.637, "b": 8.57, "c": 4.545, "β": 102.79}, "magnetic_order": "antiferromagnetic", "vCPU_hours": 0.5, "longest_run": "r²SCAN single point with band energies (22 atoms, 162 k-points, bands at 101 k-points, spin-polarised): 21 s on 16 vCPUs (AMD EPYC)"}, {"method": "r²SCAN+D3", "program": "dft", "caution": "Some of these results are doubtful; see the notes after them.", "values": {"volume": 11.34, "a": 6.614, "b": 8.532, "c": 4.529, "β": 102.64}, "magnetic_order": "antiferromagnetic", "vCPU_hours": 0.51, "longest_run": "r²SCAN+D3 single point with band energies (22 atoms, 162 k-points, bands at 38 k-points, spin-polarised): 23 s on 16 vCPUs (Intel Xeon)"}, {"method": "r²SCAN+D4", "program": "dft", "values": {"volume": 11.36, "a": 6.619, "b": 8.539, "c": 4.531, "β": 102.69}, "magnetic_order": "antiferromagnetic", "vCPU_hours": 0.5, "longest_run": "r²SCAN+D4 single point with band energies (22 atoms, 162 k-points, bands at 101 k-points, spin-polarised): 20 s on 16 vCPUs (AMD EPYC)"}, {"method": "r²SCAN+rVV10", "program": "dft", "values": {"volume": 11.34, "a": 6.617, "b": 8.533, "c": 4.527, "β": 102.62}, "magnetic_order": "antiferromagnetic", "vCPU_hours": 0.66, "longest_run": "r²SCAN+rVV10 single point with band energies (22 atoms, 162 k-points, bands at 38 k-points, spin-polarised): 34 s on 16 vCPUs (Intel Xeon)"}], "functionals with a Hubbard U": [{"method": "PBE+U", "program": "dft", "values": {"volume": 12.02, "a": 6.746, "b": 8.726, "c": 4.609, "β": 102.89}, "magnetic_order": "antiferromagnetic", "vCPU_hours": 0.41, "longest_run": "PBE+U single point (22 atoms, 144 k-points, spin-polarised): 24 s on 16 vCPUs (Intel Xeon)"}, {"method": "r²SCAN+U", "program": "dft", "values": {"volume": 11.53, "a": 6.646, "b": 8.598, "c": 4.55, "β": 102.63}, "magnetic_order": "antiferromagnetic", "vCPU_hours": 0.5, "longest_run": "r²SCAN+U single point with band energies (22 atoms, 162 k-points, bands at 101 k-points, spin-polarised): 28 s on 16 vCPUs (Intel Xeon)"}], "hybrid functionals": [{"method": "B3LYP", "program": "dft", "values": {"volume": 11.8, "a": 6.701, "b": 8.646, "c": 4.603, "β": 103.24}, "magnetic_order": "antiferromagnetic", "vCPU_hours": 2.1, "longest_run": "B3LYP relaxation (22 atoms, 12 k-points, spin-polarised, 7 steps): 87 s on 16 vCPUs (Intel Xeon)"}, {"method": "HSE06", "program": "dft", "values": {"volume": 11.56, "a": 6.644, "b": 8.598, "c": 4.566, "β": 102.87}, "magnetic_order": "antiferromagnetic", "vCPU_hours": 1.9, "longest_run": "HSE06 single point (22 atoms, 12 k-points, spin-polarised): 76 s on 16 vCPUs (AMD EPYC)"}, {"method": "HSE06+D3", "program": "dft", "caution": "Some of these results are doubtful; see the notes after them.", "values": {"volume": 11.28, "a": 6.591, "b": 8.516, "c": 4.529, "β": 102.57}, "magnetic_order": "antiferromagnetic", "vCPU_hours": 1.8, "longest_run": "HSE06+D3 single point (22 atoms, 12 k-points, spin-polarised): 90 s on 16 vCPUs (Intel Xeon)"}, {"method": "HSEsol", "program": "dft", "values": {"volume": 11.24, "a": 6.575, "b": 8.511, "c": 4.529, "β": 102.64}, "magnetic_order": "antiferromagnetic", "vCPU_hours": 4.8, "longest_run": "HSEsol relaxation (22 atoms, 12 k-points, spin-polarised, 5 steps): 5.7 min on 16 vCPUs (Intel Xeon)"}, {"method": "PBE0", "program": "dft", "values": {"volume": 11.55, "a": 6.642, "b": 8.595, "c": 4.564, "β": 102.84}, "magnetic_order": "antiferromagnetic", "vCPU_hours": 2.3, "longest_run": "PBE0 single point (22 atoms, 12 k-points, spin-polarised): 1.9 min on 16 vCPUs (Intel Xeon)"}, {"method": "r²SCAN0", "program": "dft", "values": {"volume": 11.34, "a": 6.596, "b": 8.548, "c": 4.534, "β": 102.57}, "magnetic_order": "antiferromagnetic", "vCPU_hours": 2.9, "longest_run": "r²SCAN0 relaxation (22 atoms, 12 k-points, spin-polarised, 6 steps): 2.8 min on 16 vCPUs (Intel Xeon)"}, {"method": "r²SCANh", "program": "dft", "values": {"volume": 11.41, "a": 6.62, "b": 8.557, "c": 4.544, "β": 102.72}, "magnetic_order": "antiferromagnetic", "vCPU_hours": 2.2, "longest_run": "r²SCANh single point (22 atoms, 12 k-points, spin-polarised): 2.5 min on 16 vCPUs (Intel Xeon)"}]}, "notes_on_the_results": {"notes_on_several_methods": [{"methods": ["PBE+D3", "revPBE+D3", "r²SCAN+D3", "HSE06+D3"], "note": "D3's coefficients change steeply with this crystal's size, which may have given it a false cell, energy, modulus or magnetic order."}]}}